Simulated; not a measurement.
{"formula": "MnV4O12", "space_group": "C2", "property": "lattice thermal conductivity", "of": {"temperature_K": 300}, "method": {"name": "the phonons' Boltzmann equation with three-phonon, four-phonon and isotope scattering but none by spins, and wave-like tunnelling between branches, on forces from r²SCAN+U", "program": "The DFT code, and phono3py 4.13, with our own scripts for the force constants, the four-phonon rates and the isotopes' scattering", "known_error": "In our test of r²SCAN near 300 K on 44 crystals that are bonded in three dimensions, it lay typically 13% above single crystals' measured values and 50% above polycrystals', and one in ten was off by a factor of 2. None of those was a metal or a magnet, or held hydrogen. Our first tests had four-phonon rates from the quartic constants alone. With this record's method, on r²SCAN's or r²SCAN+rVV10's forces from the DFT code, 68 crystals' conductivities near 300 K lay a median of 12% above their measured values, and missed them by a factor of 1.3 on average. Most of those have no molecular ion."}, "notes": ["The crystal is taken as perfectly ordered, and any mixing of its elements on one kind of site, as in a solid solution, would usually lower the conductivity, and greatly if their masses differ widely.", "The conductivity is a mean over directions, for the perfect lattice as it is at 0 K, whether or not that survives to this temperature.", "The force constants were fitted to the forces in 70 randomly displaced supercells, with Born charges found by perturbation theory with PBEsol+U, on the crystal as relaxed in that, with a U of 3.9 eV on Mn and 2.4 eV on V.", "The forces are those of the antiferromagnetic state that was calculated, at 0 K. Heat that the spins carry is left out, and so is their scattering of phonons. That scattering would lower the lattice's part, above all where the spins are disordered. In our test at 300 K, MnF₂, MnO and MnTe, and NiO and Fe₂O₃ with a U, came out at 0.7 to 1.4 times their measured conductivities, but Cr₂O₃ at 3.4 times.", "The strongest bonds set the cubic forces' share, which says little of a loosely held atom.", "The carriers' medians are weighted by the heat that each mode carries, and that of the free path needn't be the product of the other two. These medians follow whichever modes still carry the heat, so more scattering can raise them.", "Branches are counted from the lowest at each wavevector.", "The phonons' mesh has 450 wavevectors, and a listed mode's share of the heat is that of all its equivalent wavevectors together. The modes nearest Γ also stand for the longer waves that the mesh misses, so their shares, and those of the lowest frequencies, depend on the mesh.", "Tunnelling between branches is in the conductivity, and is left out of the shares of the heat and of the medians.", "An element's sites are numbered in the order in which the structure lists them.", "The heat capacity and the diffusivity too are the vibrations' alone.", "Wavevectors q are in the reciprocal axes of the conventional cell.", "The remaining notes are on the crystal's structure and ground state.", "In our tests on oxides, the gap in r²SCAN with a U missed measured ones by 0.5 eV on average, and was about as often too wide as too narrow.", "r²SCAN+U can choose the wrong magnetic order, or give one to a crystal that really has none."], "caution": "Some of these results are doubtful; see the notes after them.", "structure": {"cell": {"a": 9.809, "b": 8.482, "c": 5.883, "beta": 109.69}, "sites": [["Mn", "2a", 0, 0.0056, 0], ["V", "4c", 0.1993, 0.6686, 0.983], ["V", "4c", 0.2201, 0.4902, 0.5095], ["O", "4c", 0.0997, 0.0054, 0.3308], ["O", "4c", 0.1208, 0.1702, 0.9538], ["O", "4c", 0.1307, 0.5763, 0.7022], ["O", "4c", 0.1318, 0.8544, 0.9602], ["O", "4c", 0.156, 0.5621, 0.2002], ["O", "4c", 0.1826, 0.3075, 0.4928]], "relaxed_in": "r²SCAN+U (U = 1.7 eV on Mn and 1 eV on V)", "starting_structure": "a calculated one from the Materials Project"}, "values": {"conductivity_W_per_m_K": 1.5, "conductivity_by_axis_W_per_m_K": {"a": 1.4, "b": 1.4, "c": 1.8}, "principal_conductivities_W_per_m_K": [1.3, 1.4, 1.8], "isotopically_pure_conductivity_W_per_m_K": 1.5, "conductivity_in_100_nm_grains_W_per_m_K": 1.4, "conductivity_by_axis_within_one_100_nm_grain_W_per_m_K": {"a": 1.2, "b": 1.2, "c": 1.7}, "frequency_below_which_heat_is_carried_in_100_nm_grains_cm-1": {"50%": 66, "90%": 365}, "percent_of_heat_by_the_lowest_three_branches_in_100_nm_grains": 51, "lattice_thermal_diffusivity_mm2_per_s": 0.68, "isochoric_heat_capacity_MJ_per_m3_K": 2.18, "heat_carriers": {"median_free_path_nm": null, "median_speed_km_per_s": 2.0, "median_lifetime_ps": null, "percent_of_heat_capacity_that_carries_half_the_heat": null}, "frequency_below_which_heat_is_carried_cm-1": {"50%": 53, "90%": 336}, "percent_of_heat_by_frequency_cm-1": {"0 to 100": 61, "100 to 200": 16, "200 to 300": 10, "300 to 400": 5, "400 to 500": 1, "500 to 600": 1, "600 to 700": 1, "over 700": 5}, "percent_of_heat_by_branch": {"1": 19, "2": 24, "3": 14, "4": 1, "5": 1, "6": 4, "7 to 51": 37}, "modes_that_carry_the_most_heat": [{"branch": 3, "at": "q = (0, 1/5, 0)", "equivalent_wavevectors": 2, "frequency_cm-1": 35, "speed_km_per_s": 4.1, "lifetime_ps": null, "percent_of_heat": null}, {"branch": 1, "at": "q = (1/5, 0, 0)", "equivalent_wavevectors": 2, "frequency_cm-1": 21, "speed_km_per_s": 2.9, "lifetime_ps": null, "percent_of_heat": null}, {"branch": 2, "at": "q = (0, 1/5, 0)", "equivalent_wavevectors": 2, "frequency_cm-1": 27, "speed_km_per_s": 3.3, "lifetime_ps": null, "percent_of_heat": null}, {"branch": 2, "at": "q = (1/5, 1/5, −1/9)", "equivalent_wavevectors": 4, "frequency_cm-1": 34, "speed_km_per_s": 2.8, "lifetime_ps": null, "percent_of_heat": null}, {"branch": 3, "at": "q = (0, 0, 1/9)", "equivalent_wavevectors": 2, "frequency_cm-1": 36, "speed_km_per_s": 4.7, "lifetime_ps": null, "percent_of_heat": null}, {"branch": 2, "at": "q = (0, 0, 1/9)", "equivalent_wavevectors": 2, "frequency_cm-1": 19, "speed_km_per_s": 2.9, "lifetime_ps": null, "percent_of_heat": null}, {"branch": 2, "at": "q = (0, 1/5, 1/9)", "equivalent_wavevectors": 4, "frequency_cm-1": 32, "speed_km_per_s": 3.1, "lifetime_ps": null, "percent_of_heat": null}, {"branch": 2, "at": "q = (1/5, 0, −1/9)", "equivalent_wavevectors": 2, "frequency_cm-1": 26, "speed_km_per_s": 3.1, "lifetime_ps": null, "percent_of_heat": null}], "heat_capacity_weighted_anharmonic_linewidth_percent_of_frequency": 3.1, "cubic_forces_at_classical_thermal_displacements_percent_of_harmonic": 15, "four_phonon_percent_of_heat_carrying_phonons_scattering": 11, "tunnelling_percent_of_conductivity": 27}, "ground_state": {"method": "r²SCAN+U", "program": "dft", "energy_above_hull_meV_per_atom": 66, "magnetic_order": "antiferromagnetic"}, "notes_on_the_results": {"notes": ["The isotopes' scattering is by Tamura's formula, with each atom's density of modes from our own sum over 19,607 wavevectors, in place of phono3py's widths.", "The four-phonon rates are our own sum of the golden rule. Beside the quartic constants, their amplitude has the cubic ones in second order, which cancel much of the quartic term where stiff bonds swing.", "Resonances, which the three-phonon rates already count, are subtracted from the four-phonon ones, and a rate that then falls below zero is set to zero.", "The direction of the lowest principal value lies 4° from the normal to b and c.", "In a piezoelectric crystal single modes' lifetimes are sensitive to the dynamical quadrupoles, which are left out. So the listed modes have no lifetimes or shares of the heat, and only the speed is given for the carriers.", "The conductivity would be 10% higher without four-phonon scattering, and 1% lower in the relaxation-time approximation.", "Our own correction for the longest sound waves, which phono3py's mesh samples poorly, gives 10% of the conductivity.", "The grains' walls are taken to scatter every phonon. The conductivity in grains includes 0.40 W/(m K) of tunnelling, which was calculated again with the walls' scattering added to the modes' widths. The values by axis within one grain include tunnelling.", "Tunnelling isn't calculated again for the mean values without four-phonon scattering and with one isotope of each element, but is held at 0.39 W/(m K).", "By the fitted force constants, the lowest optical mode at Γ is 71 cm⁻¹, with 62% of its kinetic energy on O (31% on O6 and 15% on O3) and 38% on V (29% on V2); and the lowest mode of the waves that double the cell, at the zone-boundary point q = (1, 0, 0), is 11 cm⁻¹, with 55% of its kinetic energy on O (15% on O4 and 11% on O6) and 45% on V (28% on V1 and 17% on V2). Under 40 cm⁻¹ the fit can be off by tens of cm⁻¹, and can hide a weak instability. A mode can be low because its atoms are heavy, so these shares needn't show which atom is held most loosely.", "In its harmonic spectrum, by frozen waves, a mode at Γ or on the zone's boundary is too soft, beside the calculation's noise, to be sure of its frequency or that it's real."]}, "run_times": {"this_property": ["Drawing of randomly displaced supercells: 4 s on 4 vCPUs (AMD EPYC).", "r²SCAN+U single point, 74 runs (spin-polarised): from 28 s (102 atoms, 4 k-points) to 5.7 min (170 atoms, 6 k-points) on 16 vCPUs (Intel Xeon), summing to 2.7 h.", "PBEsol+U single point, 2 runs (34 atoms, spin-polarised): 35 s (24 k-points) and 1.8 min (90 k-points) on 4 vCPUs (Intel Xeon 6975P-C).", "PBEsol+U relaxation (34 atoms, 24 k-points, spin-polarised, 6 steps): 86 s on 4 vCPUs (Intel Xeon Platinum 8175M).", "PBEsol+U single point with band energies, 2 runs (34 atoms, 90 k-points, spin-polarised): 1.8 min (bands at 11 k-points) and 6.5 min (bands at 82 k-points) on 4 vCPUs.", "PBEsol+U single point with band energies (34 atoms, 90 k-points, bands at 44 k-points, spin-polarised): 49 s on 16 vCPUs (AMD EPYC).", "PBEsol+U DFPT permittivity and Born charges with their ground state (34 atoms, 48 k-points, further k-points of its own for the field's response, spin-polarised): 2.0 min on 16 vCPUs (AMD EPYC).", "phono3py and our own script, phonon Boltzmann transport with three-phonon scattering and randomly sampled four-phonon processes, after a fit of force constants to given forces (17 atoms, 450 three-phonon q-points): 27 min on 16 vCPUs (AMD EPYC).", "Together these used 52 vCPU-hours."]}}